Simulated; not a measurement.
{"formula": "Mn2NbV3O12", "space_group": "C2/m", "property": "relaxed structure and formation energy", "method": {"name": "r²SCAN+U (U = 1.7 eV on Mn and 1 eV on V)", "program": "dft", "known_error": "On oxides and halides with a U in our tests, it missed measured formation enthalpies by 0.03 eV per atom and volumes by 1% on average. Its competing phases and elements may have used any of our builds. Put on one zero, their energies agreed within 0.13 meV per atom in nine of ten, but about one magnetic run in fifty ended in another state."}, "notes": ["A learned potential took the relaxation's first steps, and DFT finished it. No distortion of lower symmetry was looked for, except any that an order of spins or orbitals brings, so the crystal may be unstable against one.", "The hull is built from a list of measured and predicted phases of these elements, in the same method. Most of those were relaxed by a learned potential and then loosely by DFT, which in a few left the potential's cell as it was.", "The energies of the metals with a U, and of O₂, F₂ and Cl₂, each have a shift that is fitted to measured formation enthalpies.", "A label such as Mn1 counts that element's sites, in the structure's order.", "The formation energy is relative to Mn's fitted energy, bcc Nb, V's fitted energy and O₂'s fitted energy.", "Our list of phases has no other structure of this formula, so none was compared.", "In our tests on oxides of divalent Mn or Ni, the gap in r²SCAN with a U was mostly too narrow, by up to 1.8 eV.", "r²SCAN+U can choose the wrong magnetic order, or give one to a crystal that really has none."], "caution": "Some of these results are doubtful; see the notes after them.", "structure": {"cell": {"a": 18.335, "b": 7.157, "c": 6.753, "beta": 108.93}, "sites": [["Mn", "4g", 0, 0.2412, 0], ["Mn", "4i", 0.2524, 0, 0.5142], ["Nb", "4i", 0.1612, 0, 0.9607], ["V", "4i", 0.3472, 0, 0.0567], ["V", "8j", 0.0939, 0.2507, 0.5337], ["O", "4i", 0.0766, 0, 0.0466], ["O", "4i", 0.0983, 0, 0.6175], ["O", "4i", 0.242, 0, 0.203], ["O", "4i", 0.2669, 0, 0.8362], ["O", "4i", 0.4052, 0, 0.3812], ["O", "4i", 0.4221, 0, 0.9689], ["O", "8j", 0.0161, 0.2506, 0.3192], ["O", "8j", 0.1513, 0.2566, 0.8593], ["O", "8j", 0.1707, 0.2517, 0.4514]], "relaxed_in": "r²SCAN+U (U = 1.7 eV on Mn and 1 eV on V)", "before_relaxation": {"source": "a calculated one from the Open Quantum Materials Database", "space_group": "C2/m", "cell": {"a": 17.932, "b": 7.211, "c": 6.678, "beta": 108.03}, "sites": [["Mn", "4g", 0, 0.2459, 0], ["Mn", "4i", 0.2526, 0, 0.5132], ["Nb", "4i", 0.1608, 0, 0.9643], ["V", "4i", 0.3456, 0, 0.0584], ["V", "8j", 0.0908, 0.2501, 0.5373], ["O", "4i", 0.0768, 0, 0.0671], ["O", "4i", 0.0962, 0, 0.6187], ["O", "4i", 0.247, 0, 0.2044], ["O", "4i", 0.2652, 0, 0.8304], ["O", "4i", 0.4066, 0, 0.3822], ["O", "4i", 0.423, 0, 0.9625], ["O", "8j", 0.011, 0.2498, 0.3165], ["O", "8j", 0.1507, 0.2553, 0.8609], ["O", "8j", 0.1701, 0.25, 0.4476]]}}, "values": {"formation_energy_eV_per_atom": -2.447, "energy_above_hull_meV_per_atom": 18, "band_gap_eV": 1.23, "density_g_per_cm3": 4.34, "volume_Å3_per_atom": 11.64, "magnetic_order": "ferromagnetic", "kind_of_order_is_decided_in_this_method": false, "net_moment_μB_per_formula_unit": 10.0, "dimensions_of_bonding": 3, "is_polar": false, "nearest_neighbours_Å": {"V–O": 1.66, "Nb–O": 1.82, "Mn–O": 2.05}, "neighbours": {"Mn1 and Mn2": "6 O at 2.05 to 2.31 Å [MnO₆ octahedron, uneven bonds, angles 73 to 106°]", "Nb": "6 O (4 at 1.82 to 1.95 and 2 at 2.23 to 2.35 Å) [NbO₆ octahedron, uneven bonds, angles 71 to 106°]", "V1": "6 O (4 at 1.66 to 1.83, 1 at 2.10 and 1 at 2.44 Å) [VO₆ octahedron, uneven bonds, angles 74 to 105°]", "V2": "5 O (4 at 1.67 to 1.88 and 1 at 2.11 Å) [distorted VO₅ square pyramid; 1 more O at 2.52 Å]", "O1": "1 Nb at 1.82 Å and 2 Mn at 2.18 Å", "O2": "2 V at 1.88 Å (146° apart) and 1 Nb at 2.23 Å", "O3": "1 Nb at 1.82 Å, 1 Mn at 2.05 Å (Nb–O–Mn 135°) and 1 V at 2.44 Å", "O4": "1 V at 1.72 Å, 1 Mn at 2.10 Å and 1 Nb at 2.35 Å", "O5": "3 V (2 at 1.87 and 1 at 2.10 Å, the nearest two 145° apart)", "O6 and O9": "1 V at 1.66 to 1.67 Å and 2 Mn at 2.23 to 2.31 Å", "O7": "1 V at 1.67 Å and 1 Mn at 2.08 Å (V–O–Mn 134°)", "O8": "2 V at 1.83 and 2.11 Å and 1 Nb at 1.95 Å"}, "shortest_distances_of_other_pairs_Å": {"V–V": 3.17, "Nb–V": 3.26, "Mn–V": 3.44, "Mn–Mn": 3.45, "Mn–Nb": 3.51}, "lowest_mixture_of_other_formulas": [{"formula": "Mn2V2O7", "space_group": "C2/m", "share_of_atoms": 0.611, "formation_energy_eV_per_atom": -2.33}, {"formula": "NbVO5", "space_group": "Pnma", "share_of_atoms": 0.389, "formation_energy_eV_per_atom": -2.678, "structure_is_from": "the Materials Project"}], "energy_above_that_mixture_meV_per_atom": 18}, "notes_on_the_results": {"notes": ["Another state ties with parallel spins, which are shown by convention.", "Through its 6 O, Mn1 shares edges with 2 Mn, and corners with 2 Nb and 4 V. Through its 6 O, Mn2 shares edges with 2 Mn, and corners with 2 Nb and 6 V. Through its 6 O, Nb shares edges with 3 V, and corners with 4 Mn and 2 V. Through its 6 O, V1 shares edges with 1 Nb and 2 V, and corners with 4 Mn and 2 Nb. Through its 5 O, V2 shares edges with 1 Nb and 1 V, and corners with 3 Mn and 2 V (V–O–V 145 to 146°).", "The magnetic order is undecided, since the lowest states are too close to rank with confidence.", "The gap depends on the order: in r²SCAN+U and on the same k-points, another state, with opposed spins and no net moment, has a gap that is 0.30 eV wider.", "Occupations of the d shells' natural orbitals, out of 1 for each spin, with U = 1.7 eV on Mn and 1 eV on V: Mn1, majority 0.99 × 3, 0.97, 0.95 and minority 0.10, 0.07, 0.03 × 2, 0.02; Mn2, majority 1.00, 0.99 × 2, 0.96, 0.95 and minority 0.10, 0.07, 0.03 × 2, 0.02; V1, majority 0.38, 0.36, 0.33, 0.32, 0.28 and minority 0.36, 0.35, 0.28, 0.26, 0.25; V2, majority 0.38, 0.37, 0.33, 0.32, 0.29 and minority 0.36, 0.34, 0.28, 0.27, 0.23.", "Whether the band gap is direct is left open, since the calculated cell is nearly 4 copies of a smaller one, whose bands it folds together."]}, "run_times": {"relaxation_and_ground_state": ["The learned potential PET-OMat, first guess at the structure, which DFT may not use (36 atoms): 16 s on 4 vCPUs (Intel Xeon).", "r²SCAN+U single point, 32 runs (spin-polarised): from 10 s (36 atoms, 24 k-points, light settings) to 82 s (72 atoms, 24 k-points, light settings) on 16 vCPUs, summing to 21 min.", "r²SCAN+U relaxation (36 atoms, 24 k-points, spin-polarised, 8 steps): 48 s on 16 vCPUs (Intel Xeon).", "r²SCAN+U single point with band energies, 3 runs (36 atoms, 120 k-points, spin-polarised): from 77 s (bands at 65 k-points) to 2.0 min (bands at 30 k-points) on 16 vCPUs (Intel Xeon), summing to 5.2 min.", "Together these used 7.1 vCPU-hours."]}}